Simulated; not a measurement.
{"material": "amorphous HfAl₂O₅", "defect": "Nb in place of Hf", "method": "These results are calculated by density functional theory, in the hybrid HSE06 unless a key names another functional. The film is modelled by 6 periodic cells, with no surface, which were chosen from 8 for a low energy and a wide gap. First the learned potential PET-MAD-S 1.6 quenched them from the melt at about 70 K/ps, with springs to keep hot anions from pairing. r²SCAN then aged each by keeping whichever of over 100 local disturbances lowered it, and r²SCAN+rVV10 relaxed it to zero stress. Plain r²SCAN then relaxed its atoms once more. Each site is a random Hf atom of a cell. The film only relaxes about the defect, and isn't melted or annealed with it, so an impurity that was there during growth may be bonded otherwise. Our plane-wave PAW DFT code relaxed each charge at fixed volume and spin, first in r²SCAN (500 eV) from distorted starts and from the neighbouring charges' structures, and then in HSE06 (450 eV) from the best of those, at the k-point (¼, ¼, ¼), with Γ too for the band edges. Spin–orbit coupling and zero-point motion are left out. Charged cells have Kumagai and Oba's correction, and vertical levels that of Gake et al., both in our own code, with the film's dielectric constants from perturbation theory in r²SCAN, at Γ in one to three of its cells.", "known_error": "In our tests, mostly on vacancies, H and main-group guests in oxides and nitrides, a site's thermodynamic level in HSE06 moved by 0.05 eV in VASP at the same structures (root mean square), by 0.2 in a cell four times as large, and by 0.2 with 60% more starts, which moved a mean of six sites by 0.1. Most hardly moved, and a few by 1 eV or more. Those starts moved HSE06's vertical levels by 0.4 eV, and formation energies in both HSE06 and r²SCAN by 0.2, apart from two sites in Si₃N₄. Where we compared them, HSE06's gaps of such cells lay from about 1.5 eV under measured ones (SiO₂ and AlN) to about 1 over (Nb₂O₅), so whether a level near an edge is in a real film's gap isn't settled.", "check_against_measurements": "In HSE06, eleven vertical levels in amorphous oxides were 0.9 eV from measured absorption, photoemission and detrapping energies (root mean square), which misses our bar of 0.6, though an absorption also has the attraction that these leave out. The error in a change was 1.2 eV, against 2.1 for predicting none. HSE06's thermodynamic levels in two silicate glasses failed against redox potentials in melts: under 80% of pairs were in order, and changes were worse than predicting none. A melt compensates each charge and these cells don't, and the errors follow the defect's charge, by about 1 eV for each unit.", "definitions": "A level is the Fermi level at which two relaxed charges are equal in energy, whatever barrier lies between them. A vertical level keeps the atoms of its first charge, and has no attraction between electron and hole. Each method's edges are its own highest filled and lowest empty levels of the same cell with nothing added. They can be tail states, and they and the film's own traps can lie on the miscoordinated atoms that a fast quench leaves. U is the level at which a charge gains an electron less that at which it loses one. It is given only at sites where every carrier is on or beside the defect, and the spin on the Nb changes in both steps with no bond between anions made or broken, so its mean needn't be the difference of the mean levels. A carrier counts as spread if under about half of it lies in a sphere of 15 atoms' volume. So small a cell can't hold a shallow, hydrogen-like state. A state with no unpaired electron is spin-restricted. Each method has its own state of each charge, which is the lowest that it found, except that one with a spread carrier has to be 0.7 eV lower to count, and one with a carrier trapped elsewhere 0.5 eV. Charges that weren't tried can be lower, as the film itself can trap further carriers. A bond is any contact within 0.45 Å of the covalent radii's sum that no third atom bridges at over 80°. Formation energies have the Fermi level at the method's own valence edge, and exchange atoms with bcc Nb and hcp Hf. They leave out what the glass itself gained, where undoing the defect shows a gain. If the Nb held all the change, its formal valence would be the charge plus 4.", "charges_tried": ["+1", "0", "−1"], "sites": 6, "levels": [{"charges": "+1/0", "above_valence_edge_in_hse06_ev": {"mean": 3.61, "standard_deviation": 0.33, "sites": 6}, "below_conduction_edge_in_hse06_ev": {"mean": 2.12, "standard_deviation": 0.3, "sites": 6}, "above_valence_edge_by_site_in_hse06_ev": [3.43, 4.2, 3.49, 3.24, 3.74, 3.56], "above_valence_edge_in_r2scan_ev": {"mean": 2.89, "standard_deviation": 0.36, "sites": 6}}, {"charges": "0/−1", "above_valence_edge_in_hse06_ev": {"mean": 4.61, "standard_deviation": 0.27, "sites": 6}, "below_conduction_edge_in_hse06_ev": {"mean": 1.12, "standard_deviation": 0.24, "sites": 6}, "above_valence_edge_by_site_in_hse06_ev": [4.46, 5.1, 4.59, 4.33, 4.72, 4.46], "above_valence_edge_in_r2scan_ev": {"mean": 3.78, "standard_deviation": 0.23, "sites": 6}}], "vertical_levels": [{"from_charge": "+1", "to_charge": "0", "above_valence_edge_in_hse06_ev": {"mean": 4.9, "standard_deviation": 0.27, "sites": 6}, "below_conduction_edge_in_hse06_ev": {"mean": 0.83, "standard_deviation": 0.3, "sites": 6}, "above_valence_edge_by_site_in_hse06_ev": [4.6, 5.33, 4.84, 4.79, 5.12, 4.74]}, {"from_charge": "0", "to_charge": "+1", "above_valence_edge_in_hse06_ev": {"mean": 2.31, "standard_deviation": 0.43, "sites": 6}, "below_conduction_edge_in_hse06_ev": {"mean": 3.42, "standard_deviation": 0.38, "sites": 6}, "above_valence_edge_by_site_in_hse06_ev": [2.2, 3.06, 2.13, 1.74, 2.38, 2.37]}, {"from_charge": "0", "to_charge": "−1", "above_valence_edge_in_hse06_ev": {"mean": 5.78, "standard_deviation": 0.29, "sites": 5}, "below_conduction_edge_in_hse06_ev": {"mean": -0.05, "standard_deviation": 0.28, "sites": 5}, "above_valence_edge_by_site_in_hse06_ev": [5.63, 6.11, null, 5.39, 6.03, 5.74], "notes_on_hse06": ["At 3 of the 6 sites it lies within the conduction band.", "At 1 of the 6 sites there is no value, as a carrier lay away from the defect, the orbital nearest the gap wasn't the defect's, the changed state wasn't found on it, or a calculation failed. The mean leaves such sites out."]}, {"from_charge": "−1", "to_charge": "0", "above_valence_edge_in_hse06_ev": {"mean": 3.18, "standard_deviation": 0.2, "sites": 6}, "below_conduction_edge_in_hse06_ev": {"mean": 2.55, "standard_deviation": 0.2, "sites": 6}, "above_valence_edge_by_site_in_hse06_ev": [3.28, 3.48, 2.88, 3.21, 3.17, 3.05]}], "u_by_charge_in_hse06_ev": {"0": {"mean": 1.0, "standard_deviation": 0.09, "sites": 6}}, "states_in_hse06": [{"charge": "+1", "sites_where_it_is_the_lowest_of_the_charges_tried_somewhere_in_the_gap": 6, "sites_by_unpaired_electrons": {"0": 6}, "bonds_of_the_added_Nb": {"O": {"mean_number": 6.2, "mean_length_angstrom": 2.03}}, "formation_energy_in_r2scan_ev": {"mean": 0.37, "standard_deviation": 0.22, "sites": 6}}, {"charge": "0", "sites_by_where_its_carriers_lie": {"on or beside the defect": 6}, "sites_where_it_is_the_lowest_of_the_charges_tried_somewhere_in_the_gap": 6, "sites_by_unpaired_electrons": {"1": 6}, "sites_by_element_with_most_spin": {"Nb": 6}, "spin_on_the_added_Nb_where_the_state_has_unpaired_electrons": {"mean": 0.79, "standard_deviation": 0.02, "sites": 6}, "bonds_of_the_added_Nb": {"O": {"mean_number": 6.2, "mean_length_angstrom": 2.11}}, "formation_energy_in_r2scan_ev": {"mean": 3.27, "standard_deviation": 0.16, "sites": 6}}, {"charge": "−1", "sites_by_where_its_carriers_lie": {"on or beside the defect": 6}, "sites_where_it_is_the_lowest_of_the_charges_tried_somewhere_in_the_gap": 6, "sites_by_unpaired_electrons": {"2": 5, "0": 1}, "sites_by_element_with_most_spin": {"Nb": 5}, "spin_on_the_added_Nb_where_the_state_has_unpaired_electrons": {"mean": 1.54, "standard_deviation": 0.03, "sites": 5}, "bonds_of_the_added_Nb": {"O": {"mean_number": 6.3, "mean_length_angstrom": 2.19}}, "formation_energy_in_r2scan_ev": {"mean": 7.05, "standard_deviation": 0.37, "sites": 6}}], "film": {"cells": 6, "atoms_in_a_cell": {"Al": 28, "Hf": 14, "O": 70}, "atoms_of_all_its_cells_by_number_of_bonds_in_r2scan": {"Al": {"4": 67, "5": 84, "6": 17}, "Hf": {"5": 4, "6": 35, "7": 39, "8": 6}, "O": {"2": 12, "3": 315, "4": 93}}, "density_in_r2scan_rvv10_g_per_cm3": 5.79, "static_dielectric_constant_in_r2scan": 13.41, "electronic_dielectric_constant_in_r2scan": 3.41, "gap_in_hse06_ev": 5.73, "gap_in_r2scan_ev": 4.59, "cells_found_to_trap_one_hole_stably_with_nothing_added_in_hse06": "6 of 6", "level_of_that_hole_above_valence_edge_in_hse06_ev": {"mean": 0.83, "standard_deviation": 0.22, "sites": 6}, "cells_found_to_trap_one_electron_stably_with_nothing_added_in_hse06": "6 of 6", "level_of_that_electron_above_valence_edge_in_hse06_ev": {"mean": 5.22, "standard_deviation": 0.3, "sites": 6}}, "run_times": ["a batch of r²SCAN relaxations in our DFT code, 61 runs (112 atoms): 14 to 817 s each on 16 vCPUs (AMD EPYC).", "a batch of r²SCAN single points in our DFT code, 6 runs (112 atoms): 10 to 14 s each on 16 vCPUs (AMD EPYC).", "a batch of HSE06 relaxations in our DFT code, 30 runs (112 atoms): 67 to 558 s each on 16 vCPUs (AMD EPYC).", "a batch of HSE06 single points in our DFT code, 12 runs (112 atoms): 27 to 1,021 s each on 16 vCPUs (AMD EPYC)."]}